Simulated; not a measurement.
{"formula": "K3LiIrO4", "space_group": "C2/c", "property": "effective masses", "method": {"name": "r²SCAN without spin–orbit coupling or phonons, as the bare bands' conductivity masses, averaged over each edge's carriers at 300 K", "program": "The DFT code and BoltzTraP2 26.3.1", "known_error": "We have no test on magnets or on bands as narrow as its electrons' and holes', whose masses depend strongly on the functional, and whose real carriers often hop as small polarons."}, "notes": ["A carrier's mass is the harmonic mean over directions.", "The distance to the next band is the least at one k-point, among the states within 0.1 eV of the edge.", "Spin–orbit coupling on its heavy atoms can change the masses markedly.", "The moments are held in their order, which a real crystal may have lost at 300 K. Another order, even of nearly the same energy, can halve or double a heavy mass.", "Values are capped at 50 mₑ. A heavier mass is only rough, and the interpolation's noise can make it far too light.", "The remaining notes are on the crystal's structure and ground state.", "With spin–orbit coupling a gap in r²SCAN is usually too narrow, so it needn't be nearer the real one than the gap without.", "The magnetic orders were compared without spin–orbit coupling, which is strong on Ir, and can change which is lowest.", "r²SCAN can choose the wrong magnetic order, or give one to a crystal that really has none."], "caution": "Some of these results are doubtful; see the notes after them.", "structure": {"cell": {"a": 10.671, "b": 9.657, "c": 5.876, "beta": 104.23}, "sites": [["K", "4e", 0, 0.0953, 0.25], ["K", "8f", 0.1545, 0.4111, 0.4751], ["Li", "4e", 0, 0.7691, 0.25], ["Ir", "4c", 0.25, 0.25, 0], ["O", "8f", 0.0886, 0.3237, 0.0296], ["O", "8f", 0.1575, 0.1381, 0.7436]], "relaxed_in": "r²SCAN", "starting_structure": "a calculated one from the Materials Project"}, "values": {"electron_mass_mₑ": "over 50", "electron_masses_by_direction_mₑ": {"along b": 38, "at 2° from c": "over 50", "at 2° from the normal to the bc plane": "over 50"}, "electron_density_of_states_mass_mₑ": 26, "effective_density_of_conduction_states_at_300_K_per_cm3": 3.4e+21, "distance_to_the_next_conduction_band_of_its_spin_eV": 0.0, "hole_mass_mₑ": 27, "hole_masses_by_direction_mₑ": {"at 5° from [101]": 16, "along b": 27, "at 23° from c": "over 50"}, "hole_density_of_states_mass_mₑ": 14, "effective_density_of_valence_states_at_300_K_per_cm3": 1.3e+21, "distance_to_the_next_valence_band_of_its_spin_eV": 0.0}, "ground_state": {"method": "r²SCAN", "program": "dft", "energy_above_hull_meV_per_atom": 0, "magnetic_order": "antiferromagnetic"}, "notes_on_the_results": {"notes": ["Electrons: 38.3 mₑ along b, 83 at 2° from c and 370 at 2° from the normal to the bc plane, with a harmonic mean of 73. Their density-of-states mass, with all bands and valleys, is 26.5 mₑ. At the edge's own wavevector, the next band of its spin lies 0.03 eV higher. Among the states within 0.1 eV of the edge, that vertical distance falls to zero.", "Holes: 16.3 mₑ at 5° from [101], 26.6 along b and 74 at 23° from c, with a harmonic mean of 26.7. Their density-of-states mass, with all bands and valleys, is 13.7 mₑ. At the edge's own wavevector, the next band of its spin lies 0.07 eV lower. Among the states within 0.1 eV of the edge, that vertical distance falls to zero.", "The gap of these bands, 1.21 eV, is well under HSE06's, 2.56, so their edges may be other states than the real ones, or have other shapes.", "The magnetic cell is twice as large as the crystal's primitive cell. That folds the bands, so the next band can be the same one, brought from another wavevector.", "A check of the slopes at some points suggests that the interpolation makes the electrons about 11% too heavy.", "The remaining notes are on the crystal's structure and ground state.", "The ground state's band edges weren't searched for again with spin–orbit coupling, so its gap with that may be too wide.", "Without a U, the gap in r²SCAN of a compound with moments on an open d shell can be several times too narrow."]}, "run_times": {"this_property": ["r²SCAN single point with band energies, 5 runs (36 atoms, 72 k-points, spin-polarised): from 24 s (bands at 1 k-point) to 2.5 min (bands at 320 k-points) on 16 vCPUs (AMD EPYC), summing to 6.6 min.", "BoltzTraP2, band interpolation and Boltzmann transport (36 atoms, 18 bands, 82 irreducible k-points): 5 s on 4 vCPUs (Intel Xeon).", "Together these used 1.8 vCPU-hours."]}}